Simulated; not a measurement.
{"material": "amorphous Ga₀.₆Ti₀.₄O₁.₄₆N₀.₁₆ on 4H-SiC", "family": "amorphous insulators on GaN and silicon carbide", "design": {"channel": "4H-SiC", "host": "Ga", "guest": "Ti", "share": 0.4, "nitrogen": 0.1}, "what": "one periodic stack of amorphous Ga₀.₆Ti₀.₄O₁.₄₆N₀.₁₆ and 4H-SiC(0001), with two interfaces", "formula": "Ga24Ti16C120H24N8O68Si120", "method": "Quenched from the melt with the learned potential PET-MAD, and partly relaxed in r²SCAN with the channel's inner planes held. The barriers use this stack's line-up, HSE06 edges for the channel, and dielectric-dependent PBE0 edges for the vibrating glass. The channel is two mirrored halves, whose backs are capped with hydrogen and face each other across a gap.", "check_against_measurements": {"summary": "Barriers for holes were compared with 18 photoemission values from three groups, mostly of simple oxides on GaN. A change of insulator within one group's values was 0.63 eV off, against 1.03 eV for predicting no change, but among the metal oxides alone it was hardly better than predicting no change. Barriers for electrons failed the same check (1.6 eV off, no better than no change), and oxynitrides, the interface's own dipole and the other properties are unchecked.", "properties": {"barrier for holes": {"bar": "missed, with an error in a change of 0.63 eV, where 0.5 was allowed and predicting no change gives 1.03", "least_change_taken_as_resolved": "0.65 eV"}}, "failed": {"barrier for electrons": "an error in a change of 1.63 eV, against a bar of 0.50 and 1.60 for predicting no change"}}, "known_limit": "Against 12 measured cases on GaN and SiC, ten of this method's conduction edges were within about 0.8 eV, as often high as low. MgO's was about 3 eV too low, and that of an oxide of Al and Ti 1.5 eV too high. So a change in the barrier for electrons between insulators was no better than predicting none.", "caveats": ["By our own rule, a cell is partly crystallised if its cations' strongest Bragg peak is over half a perfect crystal's. Glassy ones have 0.15 to 0.4 of it, and some lie between.", "The hybrid's gaps of these glasses can miss those of real films by about 2 eV either way. Silica's is 9.9 eV against a measured 8.9 (Afanas'ev and Stesmans, 2000), and MgO's barriers on GaN are 2.3 eV for holes and 0.1 for electrons, against a measured 1.2 and 2.8 (Supardan and colleagues, 2019)."], "quench_ps": 13.8, "partly_crystallised": false, "strongest_bragg_peak_of_the_cations": 0.422, "barriers_ev": {"electrons": -0.702, "holes": 2.412}, "r2scan_gap_at_one_k_point_ev": 1.107, "largest_force_left_ev_angstrom": 0.094, "structure_from_learned_potential": {"lattice_angstrom": [[9.228, 5.328, 0.0], [-9.228, 5.328, 0.0], [0.0, 0.0, 44.616]], "sites_fractional": [["Si", 0.0003, 0.4997, 0.6141], ["Si", 0.162, 0.83, 0.6138], ["Si", 0.0002, 0.9987, 0.6143], ["Si", 0.1614, 0.3299, 0.6143], ["Si", 0.3314, 0.6678, 0.6132], ["Si", 0.3301, 0.1673, 0.6151], ["Si", 0.4962, 0.4981, 0.6155], ["Si", 0.6632, 0.8302, 0.6147], ["Si", 0.5, 0.9985, 0.6144], ["Si", 0.6608, 0.3293, 0.615], ["Si", 0.831, 0.6685, 0.6145], ["Si", 0.8309, 0.1693, 0.6146], ["C", 0.1648, 0.6662, 0.5993], ["C", 0.3313, 0.9991, 0.6014], ["C", 0.1642, 0.1656, 0.6], ["C", 0.3295, 0.4982, 0.6008], ["C", 0.499, 0.8326, 0.5996], ["C", 0.4972, 0.3323, 0.6003], ["C", 0.6638, 0.6647, 0.6002], ["C", 0.832, 0.0, 0.6016], ["C", 0.6643, 0.1659, 0.5998], ["C", 0.8308, 0.499, 0.6017], ["C", 0.9976, 0.8325, 0.5996], ["C", 0.9979, 0.3327, 0.5997], ["Si", 0.1663, 0.6666, 0.5575], ["Si", 0.3331, 0.0, 0.5584], ["Si", 0.1663, 0.1666, 0.5579], ["Si", 0.3327, 0.4995, 0.5582], ["Si", 0.5, 0.8333, 0.5577], ["Si", 0.4995, 0.3332, 0.5582], ["Si", 0.666, 0.6661, 0.5581], ["Si", 0.8331, 0.0, 0.5585], ["Si", 0.6662, 0.1666, 0.5579], ["Si", 0.8326, 0.4997, 0.5585], ["Si", 0.9995, 0.8332, 0.5577], ["Si", 0.9997, 0.3332, 0.5578], ["C", 0.1667, 0.5, 0.5438], ["C", 0.3333, 0.8333, 0.5438], ["C", 0.1667, 1.0, 0.5438], ["C", 0.3333, 0.3333, 0.5438], ["C", 0.5, 0.6667, 0.5438], ["C", 0.5, 0.1667, 0.5438], ["C", 0.6667, 0.5, 0.5438], ["C", 0.8333, 0.8333, 0.5438], ["C", 0.6667, 1.0, 0.5438], ["C", 0.8333, 0.3333, 0.5438], ["C", 0.0, 0.6667, 0.5438], ["C", 0.0, 0.1667, 0.5438], ["Si", 0.1667, 0.5, 0.5014], ["Si", 0.3333, 0.8333, 0.5014], ["Si", 0.1667, 1.0, 0.5014], ["Si", 0.3333, 0.3333, 0.5014], ["Si", 0.5, 0.6667, 0.5014], ["Si", 0.5, 0.1667, 0.5014], ["Si", 0.6667, 0.5, 0.5014], ["Si", 0.8333, 0.8333, 0.5014], ["Si", 0.6667, 1.0, 0.5014], ["Si", 0.8333, 0.3333, 0.5014], ["Si", 0.0, 0.6667, 0.5014], ["Si", 0.0, 0.1667, 0.5014], ["C", 0.1667, 0.6667, 0.4872], ["C", 0.3333, 0.0, 0.4872], ["C", 0.1667, 0.1667, 0.4872], ["C", 0.3333, 0.5, 0.4872], ["C", 0.5, 0.8333, 0.4872], ["C", 0.5, 0.3333, 0.4872], ["C", 0.6667, 0.6667, 0.4872], ["C", 0.8333, 0.0, 0.4872], ["C", 0.6667, 0.1667, 0.4872], ["C", 0.8333, 0.5, 0.4872], ["C", 0.0, 0.8333, 0.4872], ["C", 0.0, 0.3333, 0.4872], ["Si", 0.1667, 0.6667, 0.4449], ["Si", 0.3333, 0.0, 0.4449], ["Si", 0.1667, 0.1667, 0.4449], ["Si", 0.3333, 0.5, 0.4449], ["Si", 0.5, 0.8333, 0.4449], ["Si", 0.5, 0.3333, 0.4449], ["Si", 0.6667, 0.6667, 0.4449], ["Si", 0.8333, 0.0, 0.4449], ["Si", 0.6667, 0.1667, 0.4449], ["Si", 0.8333, 0.5, 0.4449], ["Si", 0.0, 0.8333, 0.4449], ["Si", 0.0, 0.3333, 0.4449], ["C", 1.0, 0.5, 0.4309], ["C", 0.1667, 0.8333, 0.4309], ["C", 0.0, 0.0, 0.4309], ["C", 0.1667, 0.3333, 0.4309], ["C", 0.3333, 0.6667, 0.4309], ["C", 0.3333, 0.1667, 0.4309], ["C", 0.5, 0.5, 0.4309], ["C", 0.6667, 0.8333, 0.4309], ["C", 0.5, 1.0, 0.4309], ["C", 0.6667, 0.3333, 0.4309], ["C", 0.8333, 0.6667, 0.4309], ["C", 0.8333, 0.1667, 0.4309], ["Si", 1.0, 0.5, 0.3885], ["Si", 0.1667, 0.8333, 0.3885], ["Si", 0.0, 0.0, 0.3885], ["Si", 0.1667, 0.3333, 0.3885], ["Si", 0.3333, 0.6667, 0.3885], ["Si", 0.3333, 0.1667, 0.3885], ["Si", 0.5, 0.5, 0.3885], ["Si", 0.6667, 0.8333, 0.3885], ["Si", 0.5, 1.0, 0.3885], ["Si", 0.6667, 0.3333, 0.3885], ["Si", 0.8333, 0.6667, 0.3885], ["Si", 0.8333, 0.1667, 0.3885], ["C", 0.1667, 0.6667, 0.3744], ["C", 0.3333, 0.0, 0.3744], ["C", 0.1667, 0.1667, 0.3744], ["C", 0.3333, 0.5, 0.3744], ["C", 0.5, 0.8333, 0.3744], ["C", 0.5, 0.3333, 0.3744], ["C", 0.6667, 0.6667, 0.3744], ["C", 0.8333, 0.0, 0.3744], ["C", 0.6667, 0.1667, 0.3744], ["C", 0.8333, 0.5, 0.3744], ["C", 0.0, 0.8333, 0.3744], ["C", 0.0, 0.3333, 0.3744], ["H", 0.1667, 0.6667, 0.3504], ["H", 0.3333, 0.0, 0.3504], ["H", 0.1667, 0.1667, 0.3504], ["H", 0.3333, 0.5, 0.3504], ["H", 0.5, 0.8333, 0.3504], ["H", 0.5, 0.3333, 0.3504], ["H", 0.6667, 0.6667, 0.3504], ["H", 0.8333, 0.0, 0.3504], ["H", 0.6667, 0.1667, 0.3504], ["H", 0.8333, 0.5, 0.3504], ["H", 0.0, 0.8333, 0.3504], ["H", 0.0, 0.3333, 0.3504], ["Si", 0.006, 0.5064, 0.0002], ["Si", 0.1714, 0.8374, 0.9995], ["Si", 0.004, 0.0027, 0.0005], ["Si", 0.1738, 0.3394, 0.0003], ["Si", 0.3387, 0.6709, 0.0008], ["Si", 0.343, 0.1751, 0.9996], ["Si", 0.5052, 0.5062, 0.0007], ["Si", 0.6741, 0.8421, 0.999], ["Si", 0.506, 0.0081, 0.0003], ["Si", 0.6748, 0.3395, 0.0], ["Si", 0.8422, 0.6751, 0.9988], ["Si", 0.8383, 0.1736, 0.9997], ["C", 0.1721, 0.671, 0.0144], ["C", 0.338, 0.0058, 0.0135], ["C", 0.1729, 0.1712, 0.0131], ["C", 0.3384, 0.5046, 0.0152], ["C", 0.5052, 0.8393, 0.0134], ["C", 0.5076, 0.34, 0.0142], ["C", 0.6732, 0.6735, 0.0131], ["C", 0.8382, 0.0068, 0.014], ["C", 0.6721, 0.1723, 0.0147], ["C", 0.8389, 0.5065, 0.0137], ["C", 0.0054, 0.8379, 0.0147], ["C", 0.0054, 0.3382, 0.0138], ["Si", 0.1674, 0.6672, 0.0564], ["Si", 0.3339, 0.0009, 0.0561], ["Si", 0.1678, 0.1673, 0.056], ["Si", 0.3339, 0.5007, 0.0568], ["Si", 0.501, 0.8344, 0.0561], ["Si", 0.5014, 0.3344, 0.0564], ["Si", 0.6681, 0.6681, 0.0559], ["Si", 0.8337, 0.001, 0.0562], ["Si", 0.6676, 0.1676, 0.0566], ["Si", 0.8342, 0.5013, 0.0561], ["Si", 0.0006, 0.8337, 0.0564], ["Si", 0.0008, 0.334, 0.0562], ["C", 0.1667, 0.5, 0.0704], ["C", 0.3333, 0.8333, 0.0704], ["C", 0.1667, 1.0, 0.0704], ["C", 0.3333, 0.3333, 0.0704], ["C", 0.5, 0.6667, 0.0704], ["C", 0.5, 0.1667, 0.0704], ["C", 0.6667, 0.5, 0.0704], ["C", 0.8333, 0.8333, 0.0704], ["C", 0.6667, 1.0, 0.0704], ["C", 0.8333, 0.3333, 0.0704], ["C", 0.0, 0.6667, 0.0704], ["C", 0.0, 0.1667, 0.0704], ["Si", 0.1667, 0.5, 0.1129], ["Si", 0.3333, 0.8333, 0.1129], ["Si", 0.1667, 1.0, 0.1129], ["Si", 0.3333, 0.3333, 0.1129], ["Si", 0.5, 0.6667, 0.1129], ["Si", 0.5, 0.1667, 0.1129], ["Si", 0.6667, 0.5, 0.1129], ["Si", 0.8333, 0.8333, 0.1129], ["Si", 0.6667, 1.0, 0.1129], ["Si", 0.8333, 0.3333, 0.1129], ["Si", 0.0, 0.6667, 0.1129], ["Si", 0.0, 0.1667, 0.1129], ["C", 0.1667, 0.6667, 0.127], ["C", 0.3333, 0.0, 0.127], ["C", 0.1667, 0.1667, 0.127], ["C", 0.3333, 0.5, 0.127], ["C", 0.5, 0.8333, 0.127], ["C", 0.5, 0.3333, 0.127], ["C", 0.6667, 0.6667, 0.127], ["C", 0.8333, 0.0, 0.127], ["C", 0.6667, 0.1667, 0.127], ["C", 0.8333, 0.5, 0.127], ["C", 0.0, 0.8333, 0.127], ["C", 0.0, 0.3333, 0.127], ["Si", 0.1667, 0.6667, 0.1693], ["Si", 0.3333, 0.0, 0.1693], ["Si", 0.1667, 0.1667, 0.1693], ["Si", 0.3333, 0.5, 0.1693], ["Si", 0.5, 0.8333, 0.1693], ["Si", 0.5, 0.3333, 0.1693], ["Si", 0.6667, 0.6667, 0.1693], ["Si", 0.8333, 0.0, 0.1693], ["Si", 0.6667, 0.1667, 0.1693], ["Si", 0.8333, 0.5, 0.1693], ["Si", 0.0, 0.8333, 0.1693], ["Si", 0.0, 0.3333, 0.1693], ["C", 1.0, 0.5, 0.1833], ["C", 0.1667, 0.8333, 0.1833], ["C", 0.0, 0.0, 0.1833], ["C", 0.1667, 0.3333, 0.1833], ["C", 0.3333, 0.6667, 0.1833], ["C", 0.3333, 0.1667, 0.1833], ["C", 0.5, 0.5, 0.1833], ["C", 0.6667, 0.8333, 0.1833], ["C", 0.5, 1.0, 0.1833], ["C", 0.6667, 0.3333, 0.1833], ["C", 0.8333, 0.6667, 0.1833], ["C", 0.8333, 0.1667, 0.1833], ["Si", 1.0, 0.5, 0.2257], ["Si", 0.1667, 0.8333, 0.2257], ["Si", 0.0, 0.0, 0.2257], ["Si", 0.1667, 0.3333, 0.2257], ["Si", 0.3333, 0.6667, 0.2257], ["Si", 0.3333, 0.1667, 0.2257], ["Si", 0.5, 0.5, 0.2257], ["Si", 0.6667, 0.8333, 0.2257], ["Si", 0.5, 1.0, 0.2257], ["Si", 0.6667, 0.3333, 0.2257], ["Si", 0.8333, 0.6667, 0.2257], ["Si", 0.8333, 0.1667, 0.2257], ["C", 0.1667, 0.6667, 0.2399], ["C", 0.3333, 0.0, 0.2399], ["C", 0.1667, 0.1667, 0.2399], ["C", 0.3333, 0.5, 0.2399], ["C", 0.5, 0.8333, 0.2399], ["C", 0.5, 0.3333, 0.2399], ["C", 0.6667, 0.6667, 0.2399], ["C", 0.8333, 0.0, 0.2399], ["C", 0.6667, 0.1667, 0.2399], ["C", 0.8333, 0.5, 0.2399], ["C", 0.0, 0.8333, 0.2399], ["C", 0.0, 0.3333, 0.2399], ["H", 0.1667, 0.6667, 0.2639], ["H", 0.3333, 0.0, 0.2639], ["H", 0.1667, 0.1667, 0.2639], ["H", 0.3333, 0.5, 0.2639], ["H", 0.5, 0.8333, 0.2639], ["H", 0.5, 0.3333, 0.2639], ["H", 0.6667, 0.6667, 0.2639], ["H", 0.8333, 0.0, 0.2639], ["H", 0.6667, 0.1667, 0.2639], ["H", 0.8333, 0.5, 0.2639], ["H", 0.0, 0.8333, 0.2639], ["H", 0.0, 0.3333, 0.2639], ["O", 0.4651, 0.4759, 0.828], ["O", 0.861, 0.5473, 0.7464], ["O", 0.0058, 0.6715, 0.6965], ["Ti", 0.8242, 0.6951, 0.761], ["Ga", 0.3891, 0.6046, 0.8328], ["Ti", 0.3583, 0.3559, 0.9355], ["N", 0.3154, 0.6573, 0.8653], ["O", 0.3907, 0.7027, 0.7642], ["Ga", 0.3331, 0.9981, 0.7104], ["O", 0.0183, 0.5023, 0.6505], ["O", 0.1685, 0.6614, 0.9117], ["O", 0.8432, 0.507, 0.9143], ["Ga", 0.5075, 0.8394, 0.6772], ["Ga", 0.4257, 0.3266, 0.7998], ["N", 0.8663, 0.0295, 0.9127], ["O", 0.3419, 0.6627, 0.9639], ["O", 0.6418, 0.6435, 0.7599], ["Ti", 0.6893, 0.533, 0.9012], ["O", 0.7146, 0.1033, 0.812], ["O", 0.3719, 0.2012, 0.9629], ["O", 0.0243, 0.3683, 0.913], ["O", 0.5168, 0.3593, 0.9142], ["O", 0.6432, 0.3112, 0.6516], ["N", 0.6802, 0.849, 0.9603], ["Ga", 0.3461, 0.4983, 0.6808], ["O", 0.3259, 0.8245, 0.6965], ["O", 0.8978, 0.4479, 0.8063], ["Ga", 0.5649, 0.9299, 0.8267], ["Ga", 0.5973, 0.7863, 0.7702], ["Ga", 0.8261, 0.4971, 0.7024], ["O", 0.8313, 0.1901, 0.651], ["O", 0.0167, 0.9948, 0.6512], ["O", 0.11, 0.6651, 0.7846], ["Ti", 0.8579, 0.8721, 0.936], ["N", 0.0071, 0.5069, 0.9614], ["O", 0.8328, 0.1837, 0.9628], ["Ga", 0.4891, 0.3282, 0.6777], ["Ti", 0.278, 0.4948, 0.7673], ["Ga", 0.0938, 0.2876, 0.8244], ["N", 0.0113, 0.1319, 0.7992], ["O", 0.0843, 0.0687, 0.8712], ["O", 0.8343, 0.6904, 0.6513], ["Ga", 0.6605, 0.6317, 0.8281], ["Ti", 0.0344, 0.1809, 0.8968], ["Ga", 0.1778, 0.5085, 0.9423], ["N", 0.4943, 0.4964, 0.6537], ["O", 0.8186, 0.6598, 0.8034], ["O", 0.1562, 0.9911, 0.6981], ["O", 0.9845, 0.8837, 0.7622], ["O", 0.8353, 0.8246, 0.7004], ["N", 0.75, 0.9498, 0.7539], ["O", 0.4993, 0.6754, 0.6977], ["O", 0.2462, 0.9226, 0.8679], ["Ti", 0.091, 0.0102, 0.7908], ["Ti", 0.5087, 0.1625, 0.9367], ["O", 0.4969, 0.1681, 0.6986], ["O", 0.0333, 0.6078, 0.8534], ["Ga", 0.2985, 0.8149, 0.7715], ["O", 0.1976, 0.1904, 0.9173], ["O", 0.8278, 0.2678, 0.7659], ["O", 0.6515, 0.8181, 0.6512], ["O", 0.5156, 0.9965, 0.6509], ["Ti", 0.1716, 0.9998, 0.8967], ["Ti", 0.8478, 0.3538, 0.9361], ["O", 0.1466, 0.3166, 0.6514], ["Ga", 0.2839, 0.9741, 0.829], ["Ti", 0.9915, 0.6519, 0.8178], ["Ti", 0.9615, 0.4661, 0.7655], ["Ga", 0.1607, 0.1641, 0.6792], ["O", 0.6605, 0.5008, 0.6982], ["O", 0.1708, 0.8308, 0.9636], ["O", 0.8352, 0.332, 0.6984], ["O", 0.3892, 0.9068, 0.8083], ["Ti", 0.1257, 0.5384, 0.8784], ["Ti", 0.3824, 0.8454, 0.8889], ["O", 0.684, 0.3352, 0.9631], ["O", 0.2854, 0.1329, 0.8091], ["O", 0.6804, 0.6843, 0.9167], ["O", 0.861, 0.6911, 0.9621], ["Ga", 0.6597, 0.1656, 0.6776], ["O", 0.6577, 0.0039, 0.6973], ["O", 0.347, 0.3746, 0.7682], ["O", 0.5173, 0.9626, 0.8634], ["O", 0.3616, 0.0311, 0.9144], ["O", 0.9902, 0.159, 0.6991], ["O", 0.3226, 0.1768, 0.6515], ["O", 0.5169, 0.0297, 0.9636], ["O", 0.1895, 0.3523, 0.9636], ["Ga", 0.695, 0.0148, 0.9348], ["O", 0.7197, 0.5846, 0.8624], ["O", 0.1726, 0.5038, 0.6932], ["O", 0.5117, 0.8465, 0.9163], ["O", 0.331, 0.681, 0.6501], ["O", 0.3204, 0.3242, 0.6984], ["Ga", 0.8149, 0.9935, 0.7127], ["O", 0.0851, 0.8668, 0.817], ["Ti", 0.9957, 0.838, 0.6787], ["Ga", 0.5129, 0.6875, 0.9389], ["Ga", 0.9909, 0.3224, 0.6777], ["O", 0.1061, 0.4397, 0.7508], ["O", 0.6795, 0.1803, 0.9183], ["Ga", 0.6553, 0.66, 0.6767], ["O", 0.0174, 0.843, 0.9145], ["O", 0.3474, 0.5104, 0.9194], ["O", 0.4963, 0.5076, 0.964], ["O", 0.5911, 0.3267, 0.8009], ["O", 0.1414, 0.8085, 0.6503], ["O", 0.3029, 0.9588, 0.7509], ["O", 0.2229, 0.4733, 0.8083], ["Ga", 0.0246, 0.6896, 0.94], ["Ga", 0.8387, 0.1016, 0.7794], ["N", 0.5768, 0.7608, 0.816], ["Ti", 0.1685, 0.6654, 0.6773], ["Ga", 0.7183, 0.2714, 0.7999], ["O", 0.0778, 0.3312, 0.862], ["O", 0.9888, 0.9907, 0.9643]]}, "structure_after_r2scan": {"lattice_angstrom": [[9.228, 5.328, 0.0], [-9.228, 5.328, 0.0], [0.0, 0.0, 44.616]], "sites_fractional": [["Si", 0.9986, 0.4968, 0.6141], ["Si", 0.1605, 0.827, 0.6139], ["Si", 0.9994, 0.996, 0.6141], ["Si", 0.16, 0.3274, 0.6142], ["Si", 0.3301, 0.6658, 0.6134], ["Si", 0.3286, 0.1648, 0.6153], ["Si", 0.4951, 0.4953, 0.6155], ["Si", 0.6615, 0.8275, 0.6145], ["Si", 0.4985, 0.9957, 0.6145], ["Si", 0.6591, 0.3257, 0.6153], ["Si", 0.8297, 0.6655, 0.614], ["Si", 0.8292, 0.1658, 0.6143], ["C", 0.1636, 0.6637, 0.5995], ["C", 0.33, 0.9969, 0.6018], ["C", 0.1633, 0.1637, 0.6001], ["C", 0.3285, 0.4965, 0.6011], ["C", 0.4974, 0.8304, 0.5998], ["C", 0.4962, 0.3298, 0.6006], ["C", 0.6624, 0.6624, 0.6002], ["C", 0.8309, 0.9973, 0.6017], ["C", 0.6627, 0.1631, 0.6], ["C", 0.8291, 0.4959, 0.6019], ["C", 0.9969, 0.83, 0.5996], ["C", 0.9966, 0.3301, 0.5999], ["Si", 0.1662, 0.6661, 0.5576], ["Si", 0.3329, 0.9996, 0.5585], ["Si", 0.1662, 0.1662, 0.5579], ["Si", 0.3325, 0.4992, 0.5582], ["Si", 0.4997, 0.8329, 0.5577], ["Si", 0.4994, 0.3327, 0.5583], ["Si", 0.6657, 0.6656, 0.558], ["Si", 0.8329, 0.9995, 0.5584], ["Si", 0.6658, 0.1661, 0.5579], ["Si", 0.8322, 0.499, 0.5585], ["Si", 0.9995, 0.8328, 0.5576], ["Si", 0.9995, 0.3328, 0.5578], ["C", 0.1667, 0.5, 0.5438], ["C", 0.3333, 0.8333, 0.5438], ["C", 0.1667, 1.0, 0.5438], ["C", 0.3333, 0.3333, 0.5438], ["C", 0.5, 0.6667, 0.5438], ["C", 0.5, 0.1667, 0.5438], ["C", 0.6667, 0.5, 0.5438], ["C", 0.8333, 0.8333, 0.5438], ["C", 0.6667, 1.0, 0.5438], ["C", 0.8333, 0.3333, 0.5438], ["C", 0.0, 0.6667, 0.5438], ["C", 0.0, 0.1667, 0.5438], ["Si", 0.1667, 0.5, 0.5014], ["Si", 0.3333, 0.8333, 0.5014], ["Si", 0.1667, 1.0, 0.5014], ["Si", 0.3333, 0.3333, 0.5014], ["Si", 0.5, 0.6667, 0.5014], ["Si", 0.5, 0.1667, 0.5014], ["Si", 0.6667, 0.5, 0.5014], ["Si", 0.8333, 0.8333, 0.5014], ["Si", 0.6667, 1.0, 0.5014], ["Si", 0.8333, 0.3333, 0.5014], ["Si", 0.0, 0.6667, 0.5014], ["Si", 0.0, 0.1667, 0.5014], ["C", 0.1667, 0.6667, 0.4872], ["C", 0.3333, 0.0, 0.4872], ["C", 0.1667, 0.1667, 0.4872], ["C", 0.3333, 0.5, 0.4872], ["C", 0.5, 0.8333, 0.4872], ["C", 0.5, 0.3333, 0.4872], ["C", 0.6667, 0.6667, 0.4872], ["C", 0.8333, 0.0, 0.4872], ["C", 0.6667, 0.1667, 0.4872], ["C", 0.8333, 0.5, 0.4872], ["C", 0.0, 0.8333, 0.4872], ["C", 0.0, 0.3333, 0.4872], ["Si", 0.1667, 0.6667, 0.4449], ["Si", 0.3333, 0.0, 0.4449], ["Si", 0.1667, 0.1667, 0.4449], ["Si", 0.3333, 0.5, 0.4449], ["Si", 0.5, 0.8333, 0.4449], ["Si", 0.5, 0.3333, 0.4449], ["Si", 0.6667, 0.6667, 0.4449], ["Si", 0.8333, 0.0, 0.4449], ["Si", 0.6667, 0.1667, 0.4449], ["Si", 0.8333, 0.5, 0.4449], ["Si", 0.0, 0.8333, 0.4449], ["Si", 0.0, 0.3333, 0.4449], ["C", 1.0, 0.5, 0.4309], ["C", 0.1667, 0.8333, 0.4309], ["C", 0.0, 0.0, 0.4309], ["C", 0.1667, 0.3333, 0.4309], ["C", 0.3333, 0.6667, 0.4309], ["C", 0.3333, 0.1667, 0.4309], ["C", 0.5, 0.5, 0.4309], ["C", 0.6667, 0.8333, 0.4309], ["C", 0.5, 1.0, 0.4309], ["C", 0.6667, 0.3333, 0.4309], ["C", 0.8333, 0.6667, 0.4309], ["C", 0.8333, 0.1667, 0.4309], ["Si", 1.0, 0.5, 0.3885], ["Si", 0.1667, 0.8333, 0.3885], ["Si", 0.0, 0.0, 0.3885], ["Si", 0.1667, 0.3333, 0.3885], ["Si", 0.3333, 0.6667, 0.3885], ["Si", 0.3333, 0.1667, 0.3885], ["Si", 0.5, 0.5, 0.3885], ["Si", 0.6667, 0.8333, 0.3885], ["Si", 0.5, 1.0, 0.3885], ["Si", 0.6667, 0.3333, 0.3885], ["Si", 0.8333, 0.6667, 0.3885], ["Si", 0.8333, 0.1667, 0.3885], ["C", 0.1667, 0.6667, 0.3744], ["C", 0.3333, 0.0, 0.3744], ["C", 0.1667, 0.1667, 0.3744], ["C", 0.3333, 0.5, 0.3744], ["C", 0.5, 0.8333, 0.3744], ["C", 0.5, 0.3333, 0.3744], ["C", 0.6667, 0.6667, 0.3744], ["C", 0.8333, 0.0, 0.3744], ["C", 0.6667, 0.1667, 0.3744], ["C", 0.8333, 0.5, 0.3744], ["C", 0.0, 0.8333, 0.3744], ["C", 0.0, 0.3333, 0.3744], ["H", 0.1667, 0.6667, 0.3504], ["H", 0.3333, 0.0, 0.3504], ["H", 0.1667, 0.1667, 0.3504], ["H", 0.3333, 0.5, 0.3504], ["H", 0.5, 0.8333, 0.3504], ["H", 0.5, 0.3333, 0.3504], ["H", 0.6667, 0.6667, 0.3504], ["H", 0.8333, 0.0, 0.3504], ["H", 0.6667, 0.1667, 0.3504], ["H", 0.8333, 0.5, 0.3504], ["H", 0.0, 0.8333, 0.3504], ["H", 0.0, 0.3333, 0.3504], ["Si", 0.0048, 0.5029, 0.9995], ["Si", 0.1679, 0.8334, 0.9991], ["Si", 0.0006, 0.9991, 0.0003], ["Si", 0.1717, 0.3366, 0.0003], ["Si", 0.3361, 0.6678, 0.0001], ["Si", 0.3399, 0.1717, 1.0], ["Si", 0.5024, 0.5033, 0.0006], ["Si", 0.6703, 0.8392, 0.9987], ["Si", 0.5023, 0.0047, 0.9995], ["Si", 0.6723, 0.3363, 0.0001], ["Si", 0.8373, 0.6713, 0.9999], ["Si", 0.8358, 0.1703, 0.9996], ["C", 0.1701, 0.6683, 0.014], ["C", 0.3349, 0.0023, 0.0131], ["C", 0.1699, 0.168, 0.0129], ["C", 0.3362, 0.5022, 0.015], ["C", 0.5022, 0.8369, 0.0129], ["C", 0.5056, 0.3375, 0.014], ["C", 0.6696, 0.671, 0.0132], ["C", 0.8357, 0.004, 0.0137], ["C", 0.6692, 0.1689, 0.0143], ["C", 0.8373, 0.5034, 0.0135], ["C", 0.0031, 0.8353, 0.0146], ["C", 0.0033, 0.3354, 0.0134], ["Si", 0.167, 0.6666, 0.0562], ["Si", 0.3333, 0.0001, 0.056], ["Si", 0.1672, 0.1666, 0.056], ["Si", 0.3336, 0.5003, 0.0567], ["Si", 0.5004, 0.834, 0.0559], ["Si", 0.5012, 0.3341, 0.0564], ["Si", 0.6672, 0.6676, 0.056], ["Si", 0.8332, 0.0005, 0.0562], ["Si", 0.667, 0.1668, 0.0564], ["Si", 0.8341, 0.5006, 0.0562], ["Si", 0.0005, 0.8335, 0.0564], ["Si", 0.0005, 0.3337, 0.0562], ["C", 0.1667, 0.5, 0.0704], ["C", 0.3333, 0.8333, 0.0704], ["C", 0.1667, 1.0, 0.0704], ["C", 0.3333, 0.3333, 0.0704], ["C", 0.5, 0.6667, 0.0704], ["C", 0.5, 0.1667, 0.0704], ["C", 0.6667, 0.5, 0.0704], ["C", 0.8333, 0.8333, 0.0704], ["C", 0.6667, 1.0, 0.0704], ["C", 0.8333, 0.3333, 0.0704], ["C", 0.0, 0.6667, 0.0704], ["C", 0.0, 0.1667, 0.0704], ["Si", 0.1667, 0.5, 0.1129], ["Si", 0.3333, 0.8333, 0.1129], ["Si", 0.1667, 1.0, 0.1129], ["Si", 0.3333, 0.3333, 0.1129], ["Si", 0.5, 0.6667, 0.1129], ["Si", 0.5, 0.1667, 0.1129], ["Si", 0.6667, 0.5, 0.1129], ["Si", 0.8333, 0.8333, 0.1129], ["Si", 0.6667, 1.0, 0.1129], ["Si", 0.8333, 0.3333, 0.1129], ["Si", 0.0, 0.6667, 0.1129], ["Si", 0.0, 0.1667, 0.1129], ["C", 0.1667, 0.6667, 0.127], ["C", 0.3333, 0.0, 0.127], ["C", 0.1667, 0.1667, 0.127], ["C", 0.3333, 0.5, 0.127], ["C", 0.5, 0.8333, 0.127], ["C", 0.5, 0.3333, 0.127], ["C", 0.6667, 0.6667, 0.127], ["C", 0.8333, 0.0, 0.127], ["C", 0.6667, 0.1667, 0.127], ["C", 0.8333, 0.5, 0.127], ["C", 0.0, 0.8333, 0.127], ["C", 0.0, 0.3333, 0.127], ["Si", 0.1667, 0.6667, 0.1693], ["Si", 0.3333, 0.0, 0.1693], ["Si", 0.1667, 0.1667, 0.1693], ["Si", 0.3333, 0.5, 0.1693], ["Si", 0.5, 0.8333, 0.1693], ["Si", 0.5, 0.3333, 0.1693], ["Si", 0.6667, 0.6667, 0.1693], ["Si", 0.8333, 0.0, 0.1693], ["Si", 0.6667, 0.1667, 0.1693], ["Si", 0.8333, 0.5, 0.1693], ["Si", 0.0, 0.8333, 0.1693], ["Si", 0.0, 0.3333, 0.1693], ["C", 1.0, 0.5, 0.1833], ["C", 0.1667, 0.8333, 0.1833], ["C", 0.0, 0.0, 0.1833], ["C", 0.1667, 0.3333, 0.1833], ["C", 0.3333, 0.6667, 0.1833], ["C", 0.3333, 0.1667, 0.1833], ["C", 0.5, 0.5, 0.1833], ["C", 0.6667, 0.8333, 0.1833], ["C", 0.5, 1.0, 0.1833], ["C", 0.6667, 0.3333, 0.1833], ["C", 0.8333, 0.6667, 0.1833], ["C", 0.8333, 0.1667, 0.1833], ["Si", 1.0, 0.5, 0.2257], ["Si", 0.1667, 0.8333, 0.2257], ["Si", 0.0, 0.0, 0.2257], ["Si", 0.1667, 0.3333, 0.2257], ["Si", 0.3333, 0.6667, 0.2257], ["Si", 0.3333, 0.1667, 0.2257], ["Si", 0.5, 0.5, 0.2257], ["Si", 0.6667, 0.8333, 0.2257], ["Si", 0.5, 1.0, 0.2257], ["Si", 0.6667, 0.3333, 0.2257], ["Si", 0.8333, 0.6667, 0.2257], ["Si", 0.8333, 0.1667, 0.2257], ["C", 0.1667, 0.6667, 0.2399], ["C", 0.3333, 0.0, 0.2399], ["C", 0.1667, 0.1667, 0.2399], ["C", 0.3333, 0.5, 0.2399], ["C", 0.5, 0.8333, 0.2399], ["C", 0.5, 0.3333, 0.2399], ["C", 0.6667, 0.6667, 0.2399], ["C", 0.8333, 0.0, 0.2399], ["C", 0.6667, 0.1667, 0.2399], ["C", 0.8333, 0.5, 0.2399], ["C", 0.0, 0.8333, 0.2399], ["C", 0.0, 0.3333, 0.2399], ["H", 0.1667, 0.6667, 0.2639], ["H", 0.3333, 0.0, 0.2639], ["H", 0.1667, 0.1667, 0.2639], ["H", 0.3333, 0.5, 0.2639], ["H", 0.5, 0.8333, 0.2639], ["H", 0.5, 0.3333, 0.2639], ["H", 0.6667, 0.6667, 0.2639], ["H", 0.8333, 0.0, 0.2639], ["H", 0.6667, 0.1667, 0.2639], ["H", 0.8333, 0.5, 0.2639], ["H", 0.0, 0.8333, 0.2639], ["H", 0.0, 0.3333, 0.2639], ["O", 0.4768, 0.4332, 0.8255], ["O", 0.8603, 0.5013, 0.7458], ["O", 0.9996, 0.663, 0.6967], ["Ti", 0.8181, 0.6377, 0.7631], ["Ga", 0.3915, 0.5562, 0.829], ["Ti", 0.3456, 0.3426, 0.9359], ["N", 0.3152, 0.6118, 0.8608], ["O", 0.389, 0.6546, 0.7615], ["Ga", 0.3226, 0.9881, 0.7115], ["O", 0.0157, 0.4973, 0.6508], ["O", 0.1829, 0.6351, 0.9063], ["O", 0.8391, 0.4982, 0.9152], ["Ga", 0.5033, 0.8319, 0.6771], ["Ga", 0.4388, 0.2761, 0.7995], ["N", 0.8562, 0.0146, 0.9112], ["O", 0.338, 0.6579, 0.963], ["O", 0.6389, 0.599, 0.761], ["Ti", 0.6828, 0.5212, 0.903], ["O", 0.7325, 0.06, 0.8127], ["O", 0.3651, 0.1945, 0.9631], ["O", 0.0227, 0.3486, 0.91], ["O", 0.5118, 0.3481, 0.9155], ["O", 0.6387, 0.3034, 0.6523], ["N", 0.6719, 0.8445, 0.9596], ["Ga", 0.3418, 0.4925, 0.6807], ["O", 0.3197, 0.8168, 0.6989], ["O", 0.9104, 0.4048, 0.8024], ["Ga", 0.5666, 0.8879, 0.8239], ["Ga", 0.5954, 0.7463, 0.7673], ["Ga", 0.8233, 0.4842, 0.7018], ["O", 0.8274, 0.1835, 0.6508], ["O", 0.0187, 0.9906, 0.6511], ["O", 0.1136, 0.6126, 0.7795], ["Ti", 0.8532, 0.8648, 0.9357], ["N", 0.0062, 0.502, 0.96], ["O", 0.8299, 0.1796, 0.9624], ["Ga", 0.4862, 0.3221, 0.6779], ["Ti", 0.2898, 0.4411, 0.7643], ["Ga", 0.1092, 0.2302, 0.8226], ["N", 0.0385, 0.0799, 0.7956], ["O", 0.0838, 0.0463, 0.8703], ["O", 0.832, 0.6845, 0.6509], ["Ga", 0.6651, 0.5977, 0.8274], ["Ti", 0.0291, 0.1647, 0.8954], ["Ga", 0.1756, 0.5028, 0.941], ["N", 0.4915, 0.4907, 0.6541], ["O", 0.825, 0.6118, 0.8053], ["O", 0.1507, 0.9845, 0.6991], ["O", 0.9703, 0.8239, 0.7634], ["O", 0.8296, 0.8184, 0.6976], ["N", 0.7467, 0.9155, 0.7525], ["O", 0.4961, 0.6686, 0.6979], ["O", 0.2257, 0.8689, 0.8692], ["Ti", 0.1289, 0.9572, 0.7839], ["Ti", 0.4964, 0.1575, 0.9358], ["O", 0.489, 0.1569, 0.6999], ["O", 0.0259, 0.5569, 0.8512], ["Ga", 0.2946, 0.7717, 0.7681], ["O", 0.1876, 0.1874, 0.9166], ["O", 0.8427, 0.2169, 0.7648], ["O", 0.6456, 0.8114, 0.6511], ["O", 0.5126, 0.9909, 0.6513], ["Ti", 0.1616, 0.9667, 0.894], ["Ti", 0.8346, 0.3389, 0.9366], ["O", 0.1459, 0.3134, 0.6517], ["Ga", 0.3156, 0.9334, 0.8312], ["Ti", 0.0013, 0.6054, 0.8146], ["Ti", 0.9693, 0.4147, 0.7612], ["Ga", 0.1581, 0.1573, 0.6793], ["O", 0.6602, 0.4937, 0.6984], ["O", 0.1606, 0.8212, 0.963], ["O", 0.8328, 0.319, 0.6987], ["O", 0.4017, 0.8661, 0.8017], ["Ti", 0.1224, 0.4918, 0.8753], ["Ti", 0.3613, 0.7821, 0.8849], ["O", 0.6829, 0.3307, 0.9628], ["O", 0.3044, 0.087, 0.812], ["O", 0.677, 0.6766, 0.917], ["O", 0.8471, 0.6809, 0.9631], ["Ga", 0.6538, 0.1549, 0.6776], ["O", 0.6523, 0.995, 0.698], ["O", 0.3522, 0.3152, 0.7676], ["O", 0.4755, 0.9268, 0.855], ["O", 0.3517, 0.0475, 0.9121], ["O", 0.9852, 0.1477, 0.6985], ["O", 0.3211, 0.1748, 0.652], ["O", 0.5077, 0.0225, 0.9625], ["O", 0.1859, 0.3479, 0.9634], ["Ga", 0.6867, 0.0048, 0.9337], ["O", 0.7097, 0.5612, 0.8643], ["O", 0.1661, 0.4978, 0.6936], ["O", 0.505, 0.8261, 0.9118], ["O", 0.3288, 0.6782, 0.6507], ["O", 0.3161, 0.32, 0.6992], ["Ga", 0.8094, 0.9805, 0.712], ["O", 0.117, 0.8189, 0.8118], ["Ti", 0.9906, 0.83, 0.6779], ["Ga", 0.5096, 0.6759, 0.9391], ["Ga", 0.987, 0.3116, 0.677], ["O", 0.1152, 0.3824, 0.7492], ["O", 0.6732, 0.1703, 0.9176], ["Ga", 0.6528, 0.6538, 0.6762], ["O", 0.0024, 0.8216, 0.9146], ["O", 0.3461, 0.5003, 0.919], ["O", 0.4928, 0.5035, 0.9638], ["O", 0.6075, 0.2821, 0.7959], ["O", 0.1383, 0.8023, 0.6507], ["O", 0.2669, 0.9245, 0.7534], ["O", 0.2311, 0.4207, 0.8055], ["Ga", 0.0021, 0.6755, 0.9426], ["Ga", 0.8596, 0.0507, 0.78], ["N", 0.5781, 0.7185, 0.8143], ["Ti", 0.162, 0.6582, 0.6777], ["Ga", 0.7322, 0.2227, 0.7979], ["O", 0.0767, 0.2934, 0.8579], ["O", 0.9819, 0.9834, 0.9639]]}, "definitions": "The barrier for holes is the channel's valence edge less the insulator's, and that for electrons is the insulator's conduction edge less the channel's. By our own rule, the glass's valence edge passes over one filled level for every 20 anions, which in oxides usually puts it 0.2 to 0.7 eV under the highest, and with nitrogen can put it further. Its conduction edge passes over up to as many empty levels that are spread over fewer than ten atoms.", "run_times": ["r²SCAN and HSE06 on the channel's crystal (8 atoms): 8 s on 16 vCPUs (Intel Xeon).", "melt, quench and vibrations of the glass with PET-MAD, 6 runs (118 atoms): 2,036 to 2,342 s each on 4 vCPUs (AMD EPYC).", "r²SCAN relaxation of the glass in the DFT code, 6 runs (118 atoms): 258 to 936 s each on 16 vCPUs (Intel Xeon).", "levels of the glass in the DFT code, once with HSE06 and twice with dielectric-dependent PBE0, 6 runs (118 atoms): 484 to 1,253 s each on 16 vCPUs (AMD EPYC, Intel Xeon).", "melt and quench of the insulator on the channel with PET-MAD, 10 runs (284 atoms): 978 to 1,568 s each on 16 vCPUs (AMD EPYC).", "r²SCAN relaxation of the stack in the DFT code, 10 runs (380 atoms): 224 to 611 s each on 16 vCPUs (Intel Xeon)."]}